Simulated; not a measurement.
{"formula": "ScZr2Ru3", "space_group": "P-3m1", "property": "relaxed structure and formation energy", "method": {"name": "r²SCAN", "program": "dft", "known_error": "On alloys and other crystals with few anions or none in our tests, it missed measured formation enthalpies by 0.05 eV per atom and volumes by 1.5% on average. Its competing phases and elements may have used any of our builds. Put on one zero, their energies agreed within 0.13 meV per atom in nine of ten, but about one magnetic run in fifty ended in another state."}, "notes": ["A learned potential took the relaxation's first steps, and DFT finished it. No distortion of lower symmetry was looked for, except any that an order of spins or orbitals brings, so the crystal may be unstable against one.", "The hull is built from a list of measured and predicted phases of these elements, in the same method. Most of those were relaxed by a learned potential and then loosely by DFT, which in a few left the potential's cell as it was.", "In our tests the cohesive energies of 22 transition metals missed by 0.4 eV per atom on average, and a compound carries its elements' errors in proportion.", "The states at the Fermi level are averaged over about 0.1 eV.", "A label such as Zr1 counts that element's sites, in the structure's order.", "The formation energy is relative to hcp Sc (ferromagnetic in r²SCAN, unlike the real metal; the moments lower that metal by about 40 meV per Sc atom), ω-Zr (lower in r²SCAN than its usual form) and hcp Ru.", "Our list of phases has no other structure of this formula, so none was compared."], "structure": {"cell": {"a": 4.58, "c": 11.212}, "sites": [["Sc", "2d", "1/3", "2/3", 0.1648], ["Zr", "1a", 0, 0, 0], ["Zr", "1b", 0, 0, 0.5], ["Zr", "2d", "1/3", "2/3", 0.6714], ["Ru", "2c", 0, 0, 0.2516], ["Ru", "2d", "1/3", "2/3", 0.4183], ["Ru", "2d", "1/3", "2/3", 0.9169]], "relaxed_in": "r²SCAN", "before_relaxation": {"source": "a calculated one from the Alexandria database", "space_group": "P-3m1", "cell": {"a": 4.602, "c": 11.265}, "sites": [["Sc", "2d", "1/3", "2/3", 0.1648], ["Zr", "1a", 0, 0, 0], ["Zr", "1b", 0, 0, 0.5], ["Zr", "2d", "1/3", "2/3", 0.6712], ["Ru", "2c", 0, 0, 0.251], ["Ru", "2d", "1/3", "2/3", 0.4178], ["Ru", "2d", "1/3", "2/3", 0.917]]}}, "values": {"formation_energy_eV_per_atom": -0.73, "energy_above_hull_meV_per_atom": 0, "cohesive_energy_eV_per_atom": 6.45, "band_gap_eV": 0.0, "states_at_fermi_level_per_eV_per_atom": 0.28, "unenhanced_sommerfeld_coefficient_mJ_per_K2_per_mol_of_atoms": 0.66, "density_g_per_cm3": 8.65, "volume_Å3_per_atom": 16.97, "magnetic_order": "none", "dimensions_of_bonding": 3, "is_polar": false, "nearest_neighbours_Å": {"Zr–Ru": 2.75, "Sc–Ru": 2.78}, "neighbours": {"Sc": "8 Ru at 2.78 to 2.84 Å and 6 Zr (3 at 3.22 and 3 at 3.23 Å)", "Zr1": "8 Ru (6 at 2.80 and 2 at 2.82 Å) and 6 Sc at 3.23 Å", "Zr2": "8 Ru (2 at 2.79 and 6 at 2.80 Å) and 6 Zr at 3.27 Å", "Zr3": "8 Ru at 2.75 to 2.84 Å, 3 Sc at 3.22 Å and 3 Zr at 3.27 Å", "Ru1": "5 Zr (3 at 2.78, 1 at 2.79 and 1 at 2.82 Å), 3 Sc at 2.82 Å and 6 Ru (3 at 3.24 and 3 at 3.25 Å)", "Ru2": "7 Zr (3 at 2.80, 3 at 2.83 and 1 at 2.84 Å), 1 Sc at 2.84 Å and 6 Ru (3 at 3.22 and 3 at 3.24 Å)", "Ru3": "4 Zr (1 at 2.75 and 3 at 2.80 Å), 4 Sc (1 at 2.78 and 3 at 2.80 Å) and 6 Ru (3 at 3.24 and 3 at 3.25 Å)"}, "lowest_mixture_of_other_formulas": [{"formula": "ScZr3Ru4", "space_group": "R-3m", "share_of_atoms": 0.667, "formation_energy_eV_per_atom": -0.736, "structure_is_by_analogy": true}, {"formula": "ScZrRu2", "space_group": "Fm-3m", "share_of_atoms": 0.333, "formation_energy_eV_per_atom": -0.706, "structure_is_from": "the Materials Project"}], "energy_above_that_mixture_meV_per_atom": -4}, "notes_on_the_results": {"notes": ["The relaxed crystal is itself among the listed phases, one from Alexandria.", "No lower state came from starting with parallel spins.", "Its electrons could fill whole bands, but these overlap the next by at least 1.60 eV."]}, "run_times": {"relaxation_and_ground_state": ["The learned potential PET-MAD, first guess at the structure, which DFT may not use (12 atoms): 14 s on 4 vCPUs (Intel Xeon).", "r²SCAN single point, 5 runs (12 atoms): from 10 s (243 k-points, light settings) to 23 s (605 k-points) on 4 vCPUs (AMD EPYC), summing to 85 s.", "r²SCAN relaxation (12 atoms, 243 k-points, 5 steps): 8 s on 16 vCPUs (AMD EPYC).", "r²SCAN single point with band energies (12 atoms, 243 k-points, bands at 139 k-points): 12 s on 16 vCPUs (AMD EPYC).", "Together these used 12 vCPU-minutes."]}}